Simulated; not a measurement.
{"formula": "Ca2AgTeO6", "space_group": "P1", "property": "band gap", "method": {"name": "HSE06, without phonons or spin–orbit coupling, but for the values that name the coupling", "program": "dft", "known_error": "We have no test on such magnets, and in our tests on 44 magnetic insulators of 3d metals HSE06 missed the measured gap by 0.7 eV on average."}, "notes": ["Whether the gap is direct is judged in the zone of the magnetic cell, which is twice as large as the crystal's primitive cell and folds its bands.", "That is with the moments along c, and is only an estimate, since a magnet's band edges may be other states in the two methods.", "The remaining notes are on the crystal's structure and ground state.", "r²SCAN can choose the wrong magnetic order, or give one to a crystal that really has none."], "values": {"band_gap_eV": 1.95, "gap_type": "indirect", "least_direct_gap_eV": 2.05, "band_gap_with_spin_orbit_eV": 1.94, "sizes_of_the_largest_moments_within_atomic_spheres_μB": {"Ag": 0.5, "O": 0.13}}, "structure": {"cell": {"a": 5.469, "b": 5.573, "c": 5.79, "alpha": 117.88, "beta": 117.79, "gamma": 89.97}, "sites": [["Ag", "1a", 0, 0, 0], ["Ca", "1a", 0.2735, 0.8126, 0.5301], ["Ca", "1a", 0.7654, 0.3271, 0.5347], ["Te", "1a", 0.4916, 0.476, 0.9763], ["O", "1a", 0.1783, 0.2457, 0.5563], ["O", "1a", 0.241, 0.6949, 0.0698], ["O", "1a", 0.3713, 0.2124, 0.0624], ["O", "1a", 0.6222, 0.6932, 0.8528], ["O", "1a", 0.696, 0.2072, 0.8323], ["O", "1a", 0.8042, 0.6727, 0.39]], "relaxed_in": "r²SCAN", "starting_structure": "a calculated one from the Alexandria database"}, "ground_state": {"method": "r²SCAN", "program": "dft", "energy_above_hull_meV_per_atom": 69, "band_gap_eV": 0.75, "band_gap_with_spin_orbit_eV": 0.73, "magnetic_order": "antiferromagnetic"}, "notes_on_the_results": {"notes": ["The gap with spin–orbit coupling is HSE06's, less the 0.01 eV that the coupling takes from the gap in r²SCAN on this structure."]}, "run_times": {"this_property": ["HSE06 single point with band energies (20 atoms, 32 k-points, bands at 8 k-points, spin-polarised): 72 s on 16 vCPUs (AMD EPYC)."]}}